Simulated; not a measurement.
{"formula": "Ti2VAl", "space_group": "Fm-3m", "property": "Bader charges", "method": {"name": "r²SCAN, with Bader's analysis of the density", "program": "our DFT code", "known_error": "In our tests on over 100 crystals, our DFT code's and VASP's mean charges of an element differed by 0.01 e in the median, and by about 0.3 e at most, in perchlorates, where our DFT code's match a calculation with all the electrons."}, "notes": ["A Bader charge is not an oxidation state: in a salt it's usually smaller, and in an alloy it also counts how the atoms share the space.", "Our own script averages the atoms' charges, and gives any maximum of the density on a bond between two like atoms of a non-metal or metalloid to those atoms.", "Electrons between the atoms, as in an electride, count as an atom's unless the density has a maximum there.", "The remaining notes are on the crystal's structure and ground state.", "r²SCAN can give a metal moments that are too large, or that the real one lacks, and can choose the wrong order."], "caution": "The crystal's structure or ground state is in some doubt; see the notes after the results.", "values": {"mean_charges_e": {"Ti": 0.8, "V": -0.42, "Al": -1.18}, "mean_basin_volumes_Å3": {"Ti": 12.9, "V": 17.6, "Al": 20.6}}, "structure": {"cell": {"a": 6.348}, "sites": [["Ti", "8c", 0.25, 0.25, 0.25], ["V", "4a", 0, 0, 0], ["Al", "4b", 0.5, 0.5, 0.5]], "relaxed_in": "r²SCAN", "starting_structure": "a calculated one from the Alexandria database"}, "ground_state": {"method": "r²SCAN", "program": "our DFT code", "energy_above_hull_meV_per_atom": 25, "magnetic_order": "ferromagnetic"}, "notes_on_the_results": {"notes": ["The remaining notes are on the crystal's structure and ground state.", "Another structure of this formula, one built by analogy with a form of Ti₂NbAl, in space group Cmcm, lies 22 meV per atom below the crystal."]}, "run_times": {"this_property": ["Our DFT code, r²SCAN single point with Bader charges (4 atoms, 15×15×15 k-mesh, spin-polarised): 27 s on 4 vCPUs (AMD EPYC)."]}}